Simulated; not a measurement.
{"step": "HCl* + O* → OH* + Cl*", "face": "CoSi(100)", "about": "Part of a network of reactions for the thermal atomic layer deposition of CoSi on itself. The slab was cut from the crystal at rev-vdW-DF2's lattice (a = 4.419 Å), and is 7.5 Å thick, with its lowest 50% of atoms held and Co and Si outermost. In rev-vdW-DF2 it had the lowest surface energy, by only 1 to 3%, of 29 endings of 6 low-index faces that aren't polar, each in its smallest cell, at chemical potentials midway between those of the film's equilibria with its two neighbouring solids. In rev-vdW-DF2's tests of this slab with Cl, CO and an adatom, a finer k-mesh than the energies' moved an energy of adsorption by up to 0.008 eV (0.5%), a wider cell (where the site was the same) by 0.005 eV (0.3%), and more held layers by 0.01 eV (0.7%), where the percentages are of those energies' mean size. The clean slab has no moment in rev-vdW-DF2, but r²SCAN+rVV10 has a magnetic state that is 20 meV an atom lower, which isn't used.", "method": "Plane-wave PAW DFT in our DFT code. rev-vdW-DF2 made the structures and vibrations, from starts that learned potentials proposed, and r²SCAN+rVV10, optB88-vdW and RPBE are single points on those structures. optB88-vdW is close kin to rev-vdW-DF2, so their agreement shows little, and RPBE has no dispersion, so it binds large fragments too weakly. A star marks what is adsorbed. Each fragment is alone in its cell on a clean face, where a film that grows is crowded and rough. Energies are electronic, with no zero-point energy unless they say so. The slab is Co48Si48, with its lowest 48 atoms held, in a cell of 1.17 nm² by 22.5 Å, with a dipole correction. Its k-mesh is 2×2 shifted for structures and 3×3 for energies, which are extrapolated from a Gaussian smearing of 0.2 eV. Each energy had a search for lower electronic states. rev-vdW-DF2's also tested for a magnet, and the other methods have spin only where it found one. Wavenumbers are with the slab held still, so by the reduced mass the stretch of a bond to one of its atoms is too low, by up to about half where that atom is much the lighter. Reactants and products are each at their lowest found, and apart, from runs that aren't among those timed here. Atoms count as bonded within 1.22 times the sum of their covalent radii plus 0.1 Å, and hollows of different stacking aren't told apart.", "search": "The learned potential PET-MAD began 18 scans and 40 guesses with the bonds half made, and refined the lowest, which it also tried at 24 other places. Another learned potential climbed from 32 copies of the lowest tops. DFT tried 2 of the lowest paths, and a lower one may exist. Moves between sites and conformers are taken to be faster than the step. One calculator jumped between all these structures, which is the likely cause of any warning on its trajectory's energy.", "known_errors": ["Against 15 barriers of small molecules on Ru, Rh, Ir and NiAl, derived from measurements (three are those of functionals that match molecular beams, one of them RPBE), the mean absolute error was 0.41 eV (46% of the mean size) in rev-vdW-DF2, 0.50 (55%) in r²SCAN+rVV10, 0.35 (39%) in optB88-vdW and 0.16 (18%) in RPBE. On average rev-vdW-DF2 put the 7 from the gas 0.56 eV (77%) too low, the 5 splittings on the surface 0.29 eV (31%) too low and the 3 recombinations 0.28 eV (22%) too high. In rev-vdW-DF2, 29 differences between them of over 0.2 eV (0.87 on average) were 58% off, and 86% had the right sign. So rev-vdW-DF2 missed our pass mark (0.2 eV and 25%, with differences under 50% off and 85% right in sign). RPBE met it. Trends between faces are barely tested. No measured case had a halogen, a precursor or a large ligand, or was on Mo or a silicide.", "A random 162 steps were searched again on PET-MAD alone, about three times as hard and from another seed. In rev-vdW-DF2 its top was over 0.1 eV lower (about 14% of a typical barrier) in 24, and that much higher in 11. Only 10 of the lower ones were converged saddles that lead to the products, and those were at most 0.5 eV lower.", "As a test of the program alone, VASP made r²SCAN+rVV10 single points on the same structures for 1099 steps of smaller fragments without spin. Its barriers differed from our DFT code's by a mean 0.004 eV (0.6% of their mean size), and by at most 0.03."], "outcome": "On the lowest proposed path DFT found no saddle, and its start relaxed straight to the products. The top is no stationary point: DFT relaxed it with its reacting coordinates held where PET-MAD's path was highest, and with springs on any other bond within the adsorbate that was about to part.", "top_above_the_reactants_eV": {"rev-vdW-DF2": 0.1, "r²SCAN+rVV10": 0.15, "optB88-vdW": 0.14, "RPBE": 0.07, "range": "0.08 eV, 70% of their mean size (0.05 eV without RPBE)"}, "reaction_energy_eV": {"rev-vdW-DF2": -1.12, "r²SCAN+rVV10": -1.24, "optB88-vdW": -1.07, "RPBE": -1.27, "range": "0.20 eV, 17% of their mean size (0.17 eV without RPBE)", "signs": "agree"}, "rates": {"about": "By transition-state theory, at kT/h over the highest in free energy of the top and the two sides, with no tunnelling, diffusion or count of equivalent paths. Where two fragments meet, a constant is per site, and is to be multiplied by both coverages. The adsorbate's atoms vibrate harmonically on a rigid slab, with imaginary modes and those under 50 cm⁻¹ raised to that, which understates the entropy of what is loosely bound.", "°C": [200, 300, 400], "forward": {"rev-vdW-DF2_zero_point_change_to_the_top_eV": -0.02, "rev-vdW-DF2_prefactor_over_the_top_at_300_°C_per_s": "9.3e+11", "log10_rate_constant_per_s": {"rev-vdW-DF2": [11.1, 11.2, 11.3], "r²SCAN+rVV10": [10.6, 10.8, 11.0], "optB88-vdW": [10.7, 10.9, 11.1], "RPBE": [11.5, 11.5, 11.6], "range": [0.9, 0.7, 0.6], "range_without_RPBE": [0.5, 0.4, 0.3]}}, "backward": {"rev-vdW-DF2_zero_point_change_to_the_top_eV": -0.11, "rev-vdW-DF2_prefactor_over_the_top_at_300_°C_per_s": "3.9e+12", "log10_rate_constant_per_s": {"rev-vdW-DF2": [0.7, 2.8, 4.3], "r²SCAN+rVV10": [-1.0, 1.4, 3.1], "optB88-vdW": [0.9, 3.0, 4.4], "RPBE": [-0.4, 1.8, 3.5], "range": [1.9, 1.6, 1.3], "range_without_RPBE": [1.9, 1.6, 1.3]}}}, "in_rev-vdW-DF2": {"apart": {"HCl*": "Cl to 1 Co", "O*": "O to 1 Co and 2 Si", "Cl*": "Cl to 1 Co and 1 Si", "OH*": "O to 1 Co and 1 Si"}, "along_the_path": {"top": {"eV_against_the_top_on_the_structures_mesh": 0.0, "parting_Cl1–H2_Å": 1.36, "forming_H2–O3_Å": 1.62, "bonded": "Cl to 1 Co; O to 1 Co and 2 Si"}, "after": {"eV_against_the_top_on_the_structures_mesh": -1.07, "parting_Cl1–H2_Å": 2.28, "forming_H2–O3_Å": 1.0, "bonded": "Cl to 1 Co; O to 1 Co and 1 Si"}}, "at_the_top": {"bonds_to_the_slab_Å": {"Cl1–Co(s)": [2.39], "O3–Si(s)": [1.72, 2.27], "O3–Co(s)": [2.0]}, "own_bonds_Å": {"Cl1–H2": 1.36}, "bader_charge_e": -1.34, "bader_charges_e": {"Cl1": -0.38, "H2": 0.42, "O3": -1.37}, "work_function_eV": {"clean": 4.79, "with_it": 4.86}, "d_band_centre_of_the_bonded_atoms_when_clean_eV": -1.05, "moment_of_the_cell_μB": 0.31, "largest_move_of_a_slab_atom_Å": 0.14, "wavenumbers_cm-1": "60i 75 145 158 295 502 653 727 1951", "structure_Å": "Cl1 0.00 0.00 2.33; H2 0.53 1.20 1.98; O3 1.12 2.43 1.11; Co(s) -0.39 -0.52 0.03; Si(s) 1.09 1.08 -0.71; Si(s) 0.53 3.68 0.11; Co(s) 2.79 2.57 0.02"}}, "notes": ["Another path has a saddle in rev-vdW-DF2, at +0.25 eV from this top."], "doubts": ["Some of these results are doubtful; see the notes after them."], "notes_on_the_results": {"doubts": ["OH* has a moment, but r²SCAN+rVV10 would make the whole slab a magnet. So that method ran without spin, and its energy includes rev-vdW-DF2's change with spin, of -0.00 eV.", "The top has a moment, but r²SCAN+rVV10 would make the whole slab a magnet. So that method ran without spin, and its energy includes rev-vdW-DF2's change with spin, of -0.00 eV."]}, "run_times": ["a search for a fragment's poses with the learned potential PET-MAD (98 atoms): 253 s on 16 vCPUs (AMD EPYC).", "a search for a step's saddles with the learned potential PET-MAD (99 atoms): 1,512 s on 16 vCPUs (AMD EPYC).", "rev-vdW-DF2 search for a saddle and its ends in our DFT code, with the learned potential PET-MAD choosing the steps, 2 runs (99 atoms): 121 to 1,067 s each on 16 vCPUs (AMD EPYC).", "rev-vdW-DF2 relaxation of a slab in our DFT code (96 atoms): 26 s on 16 vCPUs (AMD EPYC).", "rev-vdW-DF2 single point on a slab in our DFT code, with a search for lower electronic states, 4 runs (96 to 99 atoms): 20 to 819 s each on 16 vCPUs (AMD EPYC).", "r²SCAN+rVV10 single point on a slab in our DFT code, with a search for lower electronic states, 2 runs (96 to 99 atoms): 140 to 203 s each on 16 vCPUs (AMD EPYC).", "optB88-vdW single point on a slab in our DFT code, with a search for lower electronic states, 2 runs (96 to 99 atoms): 38 to 1,849 s each on 16 vCPUs (AMD EPYC).", "RPBE single point on a slab in our DFT code, with a search for lower electronic states, 2 runs (96 to 99 atoms): 33 to 810 s each on 16 vCPUs (AMD EPYC).", "searches for saddles and their ends with a learned potential, and not DFT (99 atoms): 26 s on one shared H100.", "rev-vdW-DF2 force constants of an adsorbate by finite differences in our DFT code (99 atoms): 296 s on 16 vCPUs (AMD EPYC)."]}